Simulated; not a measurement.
{"material": "amorphous Sn₃₈In₃₅Si₂₇ oxide", "nominal_atomic_percent": {"In": 12.39, "O": 64.6, "Si": 9.56, "Sn": 13.45}, "how_its_cells_were_made": "The learned potential PET-MAD-S 1.6 cooled 6 melts of about 98 atoms (starting temperature 3500 to 4300 K) at 77 to 95 K/ps, with its pressure corrected to DFT's, to 45% of their starting temperature, and then to 300 K in a few ps. VASP, in r²SCAN+rVV10 without spin, then relaxed each glass's atoms and volume at 0 K. Springs kept the hot anions from pairing. So fast a quench leaves more disorder than a real glass has, and the composition may really crystallise or unmix.", "cell": "Number 1 of 6. One cell's values scatter about the glass's.", "atoms_in_the_cell": {"In": 12, "O": 64, "Si": 10, "Sn": 13}, "structure": {"method": "A learned potential's quench, last relaxed in r²SCAN+rVV10 by our DFT code.", "cubic_cell_side_angstrom": 10.824, "positions_angstrom": {"In": [[1.48, 10.06, 7.74], [4.11, 3.16, 10.58], [3.49, 0.23, 2.24], [6.65, 4.87, 2.14], [6.63, 1.44, 0.89], [1.0, 0.02, 4.51], [6.06, 10.16, 4.28], [2.9, 6.73, 8.38], [1.38, 8.21, 2.33], [3.62, 6.02, 0.95], [5.19, 9.34, 8.03], [6.9, 7.34, 10.57]], "O": [[3.23, 7.61, 10.41], [3.31, 9.79, 9.04], [9.81, 1.42, 2.87], [9.74, 10.7, 9.14], [4.57, 1.46, 0.91], [9.82, 2.69, 5.27], [2.15, 8.13, 6.98], [6.02, 8.09, 3.79], [2.33, 9.69, 0.94], [6.81, 5.51, 9.63], [1.71, 5.76, 1.76], [4.78, 4.35, 1.41], [10.6, 5.15, 3.49], [5.05, 7.1, 7.85], [0.53, 3.87, 7.54], [6.65, 5.61, 4.19], [6.81, 1.05, 9.54], [4.92, 8.87, 5.88], [7.46, 3.37, 0.69], [1.24, 0.9, 8.93], [5.32, 3.12, 8.72], [7.66, 7.41, 6.36], [2.1, 4.13, 3.92], [10.69, 9.72, 3.05], [2.09, 3.14, 10.54], [9.35, 7.3, 3.61], [5.11, 0.65, 6.98], [8.72, 8.27, 10.07], [2.47, 9.51, 3.78], [10.04, 5.03, 10.48], [1.09, 7.3, 4.33], [4.88, 3.74, 4.39], [8.07, 8.67, 1.92], [5.61, 7.06, 1.34], [0.02, 0.04, 6.29], [0.54, 3.35, 1.89], [3.37, 4.93, 7.3], [4.48, 0.69, 4.36], [6.85, 2.63, 5.77], [10.46, 7.52, 1.18], [8.18, 10.56, 4.87], [6.11, 9.15, 9.98], [7.36, 3.47, 3.59], [9.97, 6.13, 5.87], [9.28, 6.32, 8.36], [7.21, 0.74, 2.92], [9.93, 8.48, 7.06], [1.19, 6.08, 9.32], [1.65, 1.17, 2.84], [3.96, 5.22, 9.79], [8.5, 1.24, 7.21], [8.15, 6.16, 1.32], [8.04, 3.57, 8.1], [10.07, 2.52, 9.49], [3.55, 7.54, 2.61], [5.12, 9.74, 2.2], [7.33, 9.8, 7.73], [6.12, 4.97, 6.41], [0.99, 8.76, 9.62], [2.68, 10.7, 6.08], [0.15, 0.99, 0.59], [3.93, 6.41, 5.13], [8.32, 0.21, 0.63], [3.2, 2.41, 6.09]], "Si": [[6.37, 4.07, 4.91], [10.73, 1.01, 9.79], [1.12, 4.61, 2.75], [3.88, 0.99, 5.88], [2.51, 9.05, 10.27], [10.5, 6.47, 4.4], [5.06, 8.13, 2.45], [9.13, 7.05, 6.93], [9.02, 7.35, 2.02], [0.37, 1.77, 2.0]], "Sn": [[0.81, 4.1, 9.49], [3.33, 4.29, 5.42], [6.6, 1.92, 7.74], [8.28, 1.89, 4.35], [9.76, 2.82, 7.22], [8.33, 4.22, 9.96], [7.89, 10.13, 9.69], [2.95, 8.15, 5.17], [10.41, 7.17, 9.88], [5.9, 6.94, 5.57], [8.93, 10.38, 2.4], [5.29, 5.08, 8.27], [9.0, 10.17, 6.7]]}}, "density": {"method": "The volume that VASP's r²SCAN+rVV10 gave after the learned potential's quench.", "known_error": "It was 4% from the measured density (root mean square) in 45 oxide glasses and dense films.", "g_per_cm3": 5.53}, "thermal_conductivity": {"method": "Calculated by the harmonic theory of Allen and Feldman, in r²SCAN+rVV10 without spin, by our plane-wave PAW DFT code. That relaxed the cell's atoms again at its volume, to 0.003 eV/Å, and found its force constants by perturbation theory, at 500 eV and Γ. They were interpolated to 4×4×4 wavevectors, with the long-ranged forces of the Born charges. A mode's diffusivity sums its couplings to the others by the heat flux, and we gave that sum's delta function a Gaussian's standard deviation of 1.2 meV, which is four spacings of the lower half of the modes. The modes have Bose–Einstein statistics, and the structure is frozen at every temperature. Anharmonicity, the long free paths of sound waves, any electrons' heat and a film's interfaces are left out.", "known_error": "It usually reads low, and it failed its check on films. For about 55 bulk oxide glasses at room temperature, it gave a median 0.8 of the measured value, and 0.65 to 1.1 for eight in ten. About a quarter of those were measured as diffusivities, which we multiplied by our own heat capacities. For 19 oxide and nitride films the median was 0.8 too, but that range was 0.5 to 1.6, and it predicted the changes between one laboratory's films no better than assuming none. In–Zn and In–Ga–Zn oxides read 0.45 to 0.75, and no oxide of Hf or Zr could be checked. Other temperatures are nearly unchecked, and the cold values can be much lower still, as Si₃N₄'s was at 100 K.", "at_300_k_w_per_m_k": 0.678, "along_x_y_and_z_at_300_k_w_per_m_k": [0.624, 0.723, 0.689], "by_temperature_w_per_m_k": {"100 K": 0.385, "150 K": 0.505, "200 K": 0.585, "250 K": 0.64, "300 K": 0.678, "400 K": 0.727, "500 K": 0.755, "600 K": 0.771}}, "dielectric_response": {"method": "Perturbation theory in r²SCAN+rVV10 by our DFT code, on a shifted 2×2×2 mesh, with the ions' part from the harmonic modes at Γ. One soft mode can dominate that part in a cell.", "known_error": "These weren't themselves checked against measurements. In 356 oxide cells both constants were a median 2% above those of a method in VASP, whose static constant erred by about 25% against measured oxides. That one was 1.6 to 1.8 times too high for five of nine films with much La or Zr, and only 0.4 to 0.6 of the four highest measured constants, those of Nb₂O₅, SrTa₂O₆, LaLuO₃ and a bismuth borate.", "electronic_dielectric_constant": 3.7, "static_dielectric_constant": 11.8, "mean_born_charges_e": {"In": 3.35, "O": -1.96, "Si": 3.37, "Sn": 3.95}}, "run_times": ["r²SCAN+rVV10 relaxation, perturbation theory with a field and Allen–Feldman sums in our DFT code (99 atoms): 611 s on 16 vCPUs (AMD EPYC)."]}